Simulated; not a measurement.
{"formula": "Mg(OH)2", "space_group": "P-3m1", "property": "the thermal expansion, the Grüneisen parameter, and the volume and bulk modulus when warm", "method": {"name": "quasi-harmonic phonons, starting from the crystal as relaxed in r²SCAN+rVV10", "program": "The DFT code; the learned potential PET-OMAD; the learned potential PET-MAD; the learned potential PET-OMat", "settings": {"functional": "r2SCAN", "axes": true}, "run_in": "r²SCAN+rVV10", "as_run": ["Thermal expansion, quasi-harmonic to first order, in the DFT code with r²SCAN+rVV10. There is no quasi-harmonic expansion, since the crystal is unstable at the volume that it has at rest, with an imaginary mode of 137i cm⁻¹ at K, which has 63% of its kinetic energy on H."], "in_general": "Phonons at a few wavevectors are calculated with the crystal pulled and pushed, after relaxing it in the chosen functional. Grüneisen's relation gives the expansion, at the volume of 0 K. Further anharmonicity and magnetic disorder are left out. For 50 simple crystals at 300 K, PBEsol and r²SCAN were typically 5–10% off measurement, and one time in ten a quarter off (Adachi, 2009; Corruccini and Gniewek, 1961; others). The DFT code gives the forces and stresses. Our own scripts take the compliance and the phonons by finite differences, and sum over the modes. Learned potentials, on structures that they relaxed, usually guide the choice of wavevectors and swelling."}, "structure": {"cell": {"a": 3.134, "c": 4.612}, "sites": [["Mg", "1a", 0, 0, 0], ["O", "2d", "1/3", "2/3", 0.2249], ["H", "2d", "1/3", "2/3", 0.4333]], "relaxed_in": "r²SCAN+rVV10", "starting_structure": "a measured one from the Crystallography Open Database"}, "values": {"mean_linear_thermal_expansion_at_300_K_by_r²SCAN+rVV10_in_10⁻⁶/K": null, "mean_linear_thermal_expansion_from_300_to_1000_K_by_r²SCAN+rVV10_in_10⁻⁶/K": null, "mean_Grüneisen_parameter_at_300_K_by_r²SCAN+rVV10": null, "thermal_pressure_coefficient_at_300_K_by_r²SCAN+rVV10_in_MPa/K": null, "Reuss_bulk_modulus_at_300_K_by_r²SCAN+rVV10_in_GPa": null, "heat_capacity_at_constant_pressure_at_300_K_by_r²SCAN+rVV10_in_J/(K·mol_of_atoms)": null, "volume_at_300_K_with_vibrations_by_r²SCAN+rVV10_in_Å³_per_atom": null, "mean_linear_thermal_expansion_at_300_K_in_the_full_quasi-harmonic_approximation_by_r²SCAN+rVV10_in_10⁻⁶/K": null, "share_of_the_positive_part_of_the_expansion_at_300_K_that_modes_with_a_negative_Grüneisen_parameter_cancel_by_r²SCAN+rVV10_in_%": null, "thermal_expansion_along_a_at_300_K_by_r²SCAN+rVV10_in_10⁻⁶/K": null, "thermal_expansion_along_b_at_300_K_by_r²SCAN+rVV10_in_10⁻⁶/K": null, "thermal_expansion_along_c_at_300_K_by_r²SCAN+rVV10_in_10⁻⁶/K": null, "lowest_thermal_expansion_in_any_direction_at_300_K_by_r²SCAN+rVV10_in_10⁻⁶/K": null, "highest_thermal_expansion_in_any_direction_at_300_K_by_r²SCAN+rVV10_in_10⁻⁶/K": null}, "notes_on_the_results": {"notes": ["Thermal expansion, quasi-harmonic to first order, in the DFT code with r²SCAN+rVV10. There is no quasi-harmonic expansion, since the crystal is unstable at the volume that it has at rest, with an imaginary mode of 137i cm⁻¹ at K, which has 63% of its kinetic energy on H."]}, "run_times": {"this_calculation": ["The learned potential PET-OMAD, relaxation, and quasi-harmonic phonons in supercells (5-atom unit cell): 50 s on 4 vCPUs (Intel Xeon).", "The learned potential PET-MAD, relaxation, and quasi-harmonic phonons in supercells (5-atom unit cell): 52 s on 4 vCPUs (Intel Xeon).", "The learned potential PET-OMat, relaxation, and quasi-harmonic phonons in supercells (5-atom unit cell): 49 s on 4 vCPUs (Intel Xeon).", "The learned potential PET-MAD, search for soft phonons and shears in small supercells, with nothing relaxed (5-atom unit cell, 19 irreducible q-points): 37 s on 4 vCPUs (Intel Xeon).", "The learned potential PET-OMat, search for soft phonons and shears in small supercells, with nothing relaxed (5-atom unit cell, 19 irreducible q-points): 38 s on 4 vCPUs (Intel Xeon).", "r²SCAN+rVV10 single point, 114 runs: from 6 s (5 atoms, 700 k-points) to 1.9 min (15 atoms, 96 k-points) on 4 vCPUs, summing to 91 min.", "r²SCAN+rVV10 single point, 32 runs: from 4 s (15 atoms, 392 k-points) to 71 s (30 atoms, 48 k-points) on 16 vCPUs, summing to 22 min.", "Together these used 12 vCPU-hours."]}}